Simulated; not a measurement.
{"formula": "Ca2Pd2Au5In", "space_group": "P4/mbm", "property": "orbital make-up of the electronic states", "method": {"name": "r²SCAN, with Löwdin's projections of the states", "program": "our DFT code", "known_error": "In our tests on 61 crystals, our DFT code and VASP agreed within 0.05 eV on a centre and 1 point on a share nine times in ten, but another choice of orbitals often changes a share by 10 to 60% of itself, and typically moves a centre by 0.1 eV, or by 0.3 for an early metal's d and 0.7 for a metal's p."}, "notes": ["Our DFT code projects the states on free atoms' orbitals, made orthogonal by Löwdin's method, and our own script averages over energy, so counts and shares are approximate.", "A shell's centre is the mean energy of the middle 80% of its filled states, over all its element's atoms, and its marks are the means around their 10% and 90% points. Its count includes its share of the bonds, so a formally empty shell has one too.", "Energies are from the Fermi level, and states are counted down to −12 eV, or −17 for In 5s and In 5p. A shell may have gaps between its marks, so its centre is a mean and needn't be a level. Weight in a distant band can pull a mark far out, and the centre too.", "Densities of states are of both spins, and are converged to about 5%, except beside narrow peaks and in dips. Those at the Fermi level are averaged over about 0.1 eV, so beside a steep edge they take in its tail.", "The empty d shell of Ca is projected on for the shares, and not for the counts.", "The d shell of Ca is wide enough to take in part of the neighbours' states, so its weight at the Fermi level can be too high.", "These states are calculated without spin–orbit coupling, which would split Au 5d and In 5p."], "caution": "Some of these results are doubtful; see the notes after them.", "structure": {"cell": {"a": 9.76, "c": 4.159}, "sites": [["Ca", "4g", 0.1716, 0.6716, 0], ["Pd", "4g", 0.3731, 0.8731, 0], ["Au", "2c", 0, 0.5, 0.5], ["Au", "8j", 0.0616, 0.2029, 0.5], ["In", "2a", 0, 0, 0]], "relaxed_in": "r²SCAN", "starting_structure": "a calculated one from the Alexandria database"}, "values": {"filled_shells": {"Pd 4d": {"electrons_per_atom": 9.5, "centre_eV": -2.86, "lower_mark_eV": -5.3, "upper_mark_eV": -1.7}, "Au 5d": {"electrons_per_atom": 9.7, "centre_eV": -4.63, "lower_mark_eV": -5.8, "upper_mark_eV": -2.7}, "In 5s": {"electrons_per_atom": 1.4, "centre_eV": -5.77, "lower_mark_eV": -8.4, "upper_mark_eV": -1.4}, "In 5p": {"electrons_per_atom": 2.6, "centre_eV": -3.22, "lower_mark_eV": -6.5, "upper_mark_eV": -0.5}}, "states_at_the_fermi_level_per_eV_per_atom": 0.29, "mean_states_per_eV_per_atom_in_ranges_from_the_fermi_level": {"−1.5 to 0 eV": 0.34, "−0.3 to 0 eV": 0.32, "0 to 0.3 eV": 0.26, "0 to 1.5 eV": 0.39}, "shares_at_the_fermi_level_percent": {"In 5p": 14, "Ca 3d": 13, "Au 5d": 12, "Pd 4d": 12, "In 5s": 3, "the rest": 45}, "states_at_the_fermi_level_per_eV_per_atom_of_its_element": {"Ca 3d": 0.19, "Pd 4d": 0.18, "Au 5d": 0.071, "In 5s": 0.088, "In 5p": 0.41}}, "ground_state": {"method": "r²SCAN", "program": "our DFT code", "energy_above_hull_meV_per_atom": 65, "magnetic_order": "none"}, "notes_on_the_results": {"notes": ["Within 1.5 eV of the Fermi level the density of states, per eV and atom and averaged over about 0.1 eV, is highest (0.52) at −1.40 eV. Within 1.5 eV of the Fermi level it is lowest (0.26) at +0.10 eV.", "The rest of the states lies in shells that aren't named, such as most elements' outer s, or in no orbital, as between the atoms. At the Fermi level it is so large that the named shells are a poor description. Most metals' empty p shells aren't projected on, so their neighbours' counts and shares take in part of that weight."]}, "run_times": {"this_property": ["Our DFT code, r²SCAN single point with density of states, 2 runs (20 atoms, 144 k-points, 784-point k-mesh for the density of states): 36 to 65 s each on 16 vCPUs.", "Of these, the runs added for the analysis of the shells (methods run: r²SCAN) used 17 vCPU-minutes.", "Of these, the runs added for the analysis of the Fermi level (methods run: r²SCAN) used 9.6 vCPU-minutes.", "A calculation may also rest on runs that weren't added for it."]}}